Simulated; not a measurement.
{"formula": "ZrCoSb", "space_group": "F-43m", "property": "sound speeds, the Debye temperature, and rough estimates of the thermal conductivity", "method": {"name": "Christoffel's equation for sound, starting from the crystal as relaxed in OFR2", "program": "VASP 6.6.1", "run_in": "OFR2", "by_quantity": ["Debye temperature, longitudinal speed of sound, transverse speed of sound: OFR2, from the elastic constants"], "in_general": "The elastic constants, from strained cells in the ground state's own method, give the speeds and the Debye temperature. Cahill's model gives the conductivity of a glass, and Slack's formula a rough one for the crystal, with no scattering calculated and the anharmonicity guessed from Poisson's ratio. In our test on 51 measured crystals, with r²SCAN's elastic constants, Slack's was typically off by a factor of 2.6, either way. The ground state's own program gives the stresses. Our own scripts fit the elastic constants to them, and apply the published formulas."}, "structure": {"cell": {"a": 6.043}, "sites": [["Zr", "4a", 0, 0, 0], ["Co", "4c", 0.25, 0.25, 0.25], ["Sb", "4b", 0.5, 0.5, 0.5]], "relaxed_in": "OFR2", "starting_structure": "a calculated one from the Open Quantum Materials Database"}, "values": {"longitudinal_sound_speed_of_a_polycrystal_in_km/s": 5.64, "shear_sound_speed_of_a_polycrystal_in_km/s": 3.21, "Debye_mean_of_the_sound_speeds_in_km/s": 3.56, "highest_sound_speed_in_any_direction_in_km/s": 5.96, "lowest_sound_speed_in_any_direction_in_km/s": 2.96, "acoustic_impedance_of_a_polycrystal_in_MRayl": 46.1, "Debye_temperature_from_the_elastic_constants_in_K": 401, "least_lattice_thermal_conductivity_at_300_K_by_Cahill's_model_in_W/(m_K)": 0.86, "lattice_thermal_conductivity_at_300_K_by_Slack's_formula_in_W/(m_K)": 32.9}, "notes_on_the_results": {"notes": ["Sound, from the elastic constants by VASP's OFR2: in a polycrystal 5.64 km/s lengthwise and 3.21 in shear, from a bulk modulus of 147 GPa, a shear modulus of 84.4 GPa and a density of 8.18 g/cm³. Its acoustic impedance is 46.1 MRayl.", "The three waves' speeds in km/s are 5.96, 2.96 and 2.96 along a. Over all directions they range from 2.96 to 5.96.", "Debye temperature: 401 K, from a mean speed of 3.56 km/s, which is over the single crystal's directions and weights the slowest waves most.", "Cahill's model gives 0.86 W/(m K) at 300 K for the conductivity that its lattice would have as a glass, which is roughly the least that it could have.", "Slack's formula gives 33 W/(m K) at 300 K, for 3 atoms in the primitive cell and a Grüneisen parameter of 1.55, which is only guessed from Poisson's ratio, 0.26. No scattering of phonons was calculated."]}, "run_times": {"this_calculation": ["The learned potential PET-OMat, finite-difference Hessian to precondition DFT's relaxation, 2 runs (3 atoms): 8 to 9 s each on 4 vCPUs (Intel Xeon).", "VASP, OFR2 relaxation in a fixed cell for the elastic constants, 2 runs (3 atoms, 7×7×7 k-mesh): 17 min (4 steps) and 18 min (7 steps) on 16 vCPUs.", "Together these used 9.4 vCPU-hours."]}}